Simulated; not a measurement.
{"step": "TaNBr3* + H* → TaNBr2* + HBr*", "face": "ε-TaN(10-11)", "about": "Part of a network of reactions for the thermal atomic layer deposition of TaN on itself. The slab was cut from the crystal at rev-vdW-DF2's lattice (a = 5.210, c = 2.913 Å), and is 9.2 Å thick, with its lowest 58% of atoms held and N outermost. In rev-vdW-DF2 it had the lowest surface energy of 12 endings with the film's own formula, of 4 low-index faces that aren't polar, each in its smallest cell. In rev-vdW-DF2's tests of this slab with Cl, CO and an adatom, a finer k-mesh than the energies' moved an energy of adsorption by up to 0.02 eV (0.7%), a wider cell (where the site was the same) by 0.006 eV (0.3%), and more held layers by 0.03 eV (1.1%), where the percentages are of those energies' mean size. Vibrations are taken on a rigid slab, so by the reduced mass the stretch of a bond to one of its N, other than H's, can be a quarter or more too low. The film is taken to be this form of the crystal, though it may grow in another, or be amorphous.", "method": "Plane-wave PAW DFT in our DFT code. rev-vdW-DF2 made the structures and vibrations, from starts that learned potentials proposed, and r²SCAN+rVV10, optB88-vdW and RPBE are single points on those structures. optB88-vdW is close kin to rev-vdW-DF2, so their agreement shows little, and RPBE has no dispersion, so it binds large fragments too weakly. A star marks what is adsorbed. Each fragment is alone in its cell on a clean face, where a film that grows is crowded and rough. Energies are electronic, with no zero-point energy unless they say so. The slab is Ta48N48, with its lowest 56 atoms held, in a cell of 1.12 nm² by 27.5 Å, with a dipole correction. Its k-mesh is 2×2 shifted for structures and 3×3 shifted for energies, which are extrapolated from a Gaussian smearing of 0.2 eV. Each energy had a search for lower electronic states. rev-vdW-DF2's also tested for a magnet, and the other methods have spin only where it found one. Wavenumbers are with the slab held still, so by the reduced mass the stretch of a bond to one of its atoms is too low, by up to about half where that atom is much the lighter. Reactants and products are each at their lowest found, and apart, from runs that aren't among those timed here. Atoms count as bonded within 1.22 times the sum of their covalent radii plus 0.1 Å, and hollows of different stacking aren't told apart.", "search": "The learned potential PET-MAD began 36 scans and 80 guesses with the bonds half made, and refined the lowest. DFT tried 1 of the lowest paths, and a lower one may exist. Moves between sites and conformers are taken to be faster than the step. One calculator jumped between all these structures, which is the likely cause of any warning on its trajectory's energy.", "known_errors": ["Against 15 barriers of small molecules on Ru, Rh, Ir and NiAl, derived from measurements (three are those of functionals that match molecular beams, one of them RPBE), the mean absolute error was 0.41 eV (46% of the mean size) in rev-vdW-DF2, 0.50 (55%) in r²SCAN+rVV10, 0.35 (39%) in optB88-vdW and 0.16 (18%) in RPBE. On average rev-vdW-DF2 put the 7 from the gas 0.56 eV (77%) too low, the 5 splittings on the surface 0.29 eV (31%) too low and the 3 recombinations 0.28 eV (22%) too high. In rev-vdW-DF2, 29 differences between them of over 0.2 eV (0.87 on average) were 58% off, and 86% had the right sign. So rev-vdW-DF2 missed our pass mark (0.2 eV and 25%, with differences under 50% off and 85% right in sign). RPBE met it. Trends between faces are barely tested. No measured case had a halogen, a precursor or a large ligand, or was on Mo or a silicide.", "In all 26 whole reactions that were checked against tabulated enthalpies (of metal halides, carbonyls and RuO₄), all four methods put the way from the gaseous precursor to the film too far uphill, by a mean 1.6 to 1.9 eV a molecule (47% to 57% of the mean size). Their spread doesn't show this error, and how it's shared among the steps is unknown.", "A random 162 steps were searched again on PET-MAD alone, about three times as hard and from another seed. In rev-vdW-DF2 its top was over 0.1 eV lower (about 14% of a typical barrier) in 24, and that much higher in 11. Only 10 of the lower ones were converged saddles that lead to the products, and those were at most 0.5 eV lower.", "As a test of the program alone, VASP made r²SCAN+rVV10 single points on the same structures for 1099 steps of smaller fragments without spin. Its barriers differed from our DFT code's by a mean 0.004 eV (0.6% of their mean size), and by at most 0.03."], "outcome": "On the lowest proposed path DFT couldn't converge this step's saddle, so the barrier is only an estimate, which may be too high or too low. The top is no stationary point: DFT relaxed it with its reacting coordinates held where PET-MAD's path was highest, and with springs on any other bond within the adsorbate that was about to part. ", "reaction_energy_eV": {"rev-vdW-DF2": 2.08, "r²SCAN+rVV10": 2.18, "optB88-vdW": 2.11, "RPBE": 2.02, "range": "0.16 eV, 8% of their mean size (0.10 eV without RPBE)", "signs": "agree"}, "in_rev-vdW-DF2": {"apart": {"TaNBr3*": "Ta to 1 N and 2 Ta; Br to 1 Ta (×2); N to 2 Ta", "H*": "H to 2 Ta", "TaNBr2*": "Ta to 1 N and 4 Ta; Br to 1 Ta; N to 2 Ta", "HBr*": "Br to 1 Ta"}, "at_the_top": {"bonds_to_the_slab_Å": {"Ta1–N(s)": [1.96], "Ta1–Ta(s)": [2.91, 2.92], "Br3–Ta(s)": [2.74], "Br4–Ta(s)": [2.72], "N5–Ta(s)": [2.05, 2.26], "H6–Ta(s)": [2.1]}, "own_bonds_Å": {"Ta1–Br2": 2.47, "Ta1–Br3": 2.57, "Ta1–N5": 1.87, "Br4–H6": 1.47}, "bader_charge_e": -0.96, "bader_charges_e": {"Ta1": 1.93, "Br2": -0.53, "Br3": -0.55, "Br4": -0.28, "N5": -1.47, "H6": -0.06}, "work_function_eV": {"clean": 4.28, "with_it": 4.54}, "d_band_centre_of_the_bonded_atoms_when_clean_eV": 0.86, "largest_move_of_a_slab_atom_Å": 0.19, "wavenumbers_cm-1": "417i 109i 34 37 46 69 85 116 117 126 177 193 245 272 401 495 824 1834", "structure_Å": "Ta1 0.00 0.00 1.53; Br2 1.19 0.15 3.69; Br3 -1.63 -1.92 2.06; Br4 4.47 -0.37 1.99; N5 -0.19 1.65 0.65; H6 5.29 -0.84 0.86; Ta(s) 0.60 0.70 -1.24; Ta(s) -0.69 -1.95 -0.51; N(s) 1.08 -0.94 0.19; Ta(s) 4.76 0.66 -0.51; Ta(s) -0.67 3.28 -0.49"}}, "run_times": ["a search for a fragment's poses with the learned potential PET-MAD (101 atoms): 716 s on 16 vCPUs (Intel Xeon).", "a search for a step's saddles with the learned potential PET-MAD (102 atoms): 2,064 s on 16 vCPUs (AMD EPYC).", "rev-vdW-DF2 search for a saddle and its ends in our DFT code, with the learned potential PET-MAD choosing the steps (102 atoms): 1,712 s on 16 vCPUs (Intel Xeon).", "rev-vdW-DF2 relaxation of a slab in our DFT code (96 atoms): 72 s on 16 vCPUs (AMD EPYC).", "rev-vdW-DF2 single point on a slab in our DFT code, with a search for lower electronic states, 3 runs (96 to 102 atoms): 88 to 674 s each on 16 vCPUs (AMD EPYC, Intel Xeon).", "r²SCAN+rVV10 single point on a slab in our DFT code, with a search for lower electronic states, 2 runs (96 to 102 atoms): 268 to 280 s each on 16 vCPUs (AMD EPYC).", "optB88-vdW single point on a slab in our DFT code, with a search for lower electronic states, 2 runs (96 to 102 atoms): 98 to 127 s each on 16 vCPUs (AMD EPYC, Intel Xeon).", "RPBE single point on a slab in our DFT code, with a search for lower electronic states, 2 runs (96 to 102 atoms): 103 to 188 s each on 16 vCPUs (Intel Xeon).", "rev-vdW-DF2 force constants of an adsorbate by finite differences in our DFT code (102 atoms): 958 s on 16 vCPUs (AMD EPYC)."]}